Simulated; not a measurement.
{"formula": "MgIn2Br3Cl", "space_group": "Immm", "property": "refractive index and optical absorption", "method": {"name": "r²SCAN+rVV10 by independent particles, moved to HSE06's gap, without excitons, local fields, phonons or spin–orbit coupling", "program": "dft", "known_error": "In our tests on 54 crystals with direct gaps over 1.2 eV, it missed the refractive index measured below the gap by 3% on average, while Abbe numbers were about a quarter too high, and absorption near the edge was often only half the measured."}, "notes": ["The onsets share the error of HSE06's gap. In our tests on 31 oxides and halides of Zn, Cd, Ga, In, Ge, Sn or Sb, HSE06's gap was nearly always narrower than the measured one, by 0.55 eV on average.", "Coordinates of k are in the reciprocal axes of the conventional cell.", "The remaining notes are on the crystal's structure and ground state.", "The gap of a halide in r²SCAN+rVV10 is typically 25 to 35% too narrow, by our tests."], "values": {"refractive_index_at_long_wavelengths": 2.13, "electronic_permittivity": 4.55, "refractive_index_at_589_nm": 2.24, "refractive_index_at_589_nm_by_polarisation": {"along a": 2.26, "along b": 2.22, "along c": 2.26}, "birefringence_at_long_wavelengths": 0.041, "birefringence_at_589_nm": 0.039, "abbe_number": 13, "onset_of_direct_absorption_at_1_per_μm_eV": 3.29, "onset_above_band_gap_eV": 0.0, "onset_of_direct_absorption_at_10_per_μm_eV": 4.09, "direct_absorption_at_589_nm_per_μm": 0, "efficiency_of_an_ideal_solar_cell_0.5_μm_thick_by_direct_absorption_percent": 2.3}, "structure": {"cell": {"a": 4.857, "b": 5.208, "c": 16.537}, "sites": [["Mg", "2a", 0, 0, 0], ["In", "4i", 0, 0, 0.356], ["Br", "2d", 0.5, 0, 0.5], ["Br", "4i", 0, 0, 0.1632], ["Cl", "2b", 0, 0.5, 0.5]], "relaxed_in": "r²SCAN+rVV10", "starting_structure": "a calculated one from the Alexandria database"}, "ground_state": {"method": "r²SCAN+rVV10", "program": "dft", "energy_above_hull_meV_per_atom": 63, "magnetic_order": "none"}, "notes_on_the_results": {"notes": ["Every transition is moved up by 0.47 eV, which makes the least direct gap 3.29 eV, as in HSE06. That is also its band gap, to within 0.02 eV.", "The transition across r²SCAN+rVV10's least direct gap, at a point near k = (0.49, 0, 0), is allowed: its Kane energy 2|p|²/m is 2.43 eV, as a mean over polarisations (7.3 along a, 0.00 along b and 0.00 along c).", "Some polarisation reaches 1 per μm at 3.29 eV, and at 3.93 eV all of them do, a spread of 0.65 eV. By axis, it is first reached at 3.29 eV along a, 3.76 eV along b and 3.93 eV along c.", "Up to 10 eV, the mean ε₂, smoothed by 0.1 eV, has a peak of 8.1 at 5.5 eV."]}, "run_times": {"this_property": ["HSE06 single point with band energies (7 atoms, 64 k-points, bands at 5 k-points): 18 s on 16 vCPUs (Intel Xeon).", "r²SCAN+rVV10 single point with independent-particle optics (7 atoms, 72 k-points, 70 bands, k·p interpolation between the k-points): 50 s on 4 vCPUs (Intel Xeon).", "r²SCAN+rVV10 single point with independent-particle optics (7 atoms, 72 k-points, 1 k-point for the optics, 16 empty bands): 28 s on 4 vCPUs (Intel Xeon).", "Together these used 10 vCPU-minutes."]}}